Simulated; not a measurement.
{"formula": "LaAcN2", "space_group": "R-3m", "property": "refractive index and optical absorption", "method": {"name": "r²SCAN by independent particles, moved to HSE06's gap, without excitons, local fields, phonons or spin–orbit coupling", "program": "dft"}, "notes": ["Optical spectrum by independent particles, in the DFT code with r²SCAN, without excitons, local fields, phonons or spin–orbit coupling. Every transition is moved up by 0.56 eV, which makes the least direct gap 0.68 eV, as in HSE06. That is also its band gap.", "Coordinates of k are in the reciprocal axes of the conventional cell.", "The remaining notes are on the crystal's structure and ground state.", "With spin–orbit coupling a gap in r²SCAN is usually too narrow, so it needn't be nearer the real one than the gap without."], "caution": "Some of these results are doubtful; see the notes after them.", "structure": {"cell": {"a": 3.831, "c": 18.791}, "sites": [["La", "3a", 0, 0, 0], ["Ac", "3b", 0, 0, 0.5], ["N", "6c", 0, 0, 0.2529]], "relaxed_in": "r²SCAN", "starting_structure": "a calculated one from the Alexandria database"}, "values": {"refractive_index_at_589_nm": null, "onset_of_direct_absorption_at_1_per_μm_eV": null}, "ground_state": {"method": "r²SCAN", "program": "dft", "energy_above_hull_meV_per_atom": 22, "magnetic_order": "none"}, "notes_on_the_results": {"notes": ["The unshifted direct gap is under 0.15 eV. The dipoles grow as one over that gap, and a shift doesn't shrink them, so the absorption near the edge can be far too high. So none of the figures in these notes is given as a value.", "The transition across r²SCAN's least direct gap, at the zone-boundary point k = (0, 0.5, 1), is forbidden or nearly so: its Kane energy 2|p|²/m is under 0.01 eV. The first one at that point whose mean Kane energy is 1 eV or more lies 0.29 eV higher.", "Averaged over polarisations, absorption reaches 1 per μm (10⁴ cm⁻¹) at 0.96 eV, which is 0.28 eV above the band gap of 0.68 eV, and 10 per μm at 1.12 eV. At 589 nm (2.10 eV) it is 16 per μm.", "Up to 8 eV, the mean ε₂, smoothed by 0.1 eV, has peaks of 5.9 at 1.2 eV and 7.1 at 5.9 eV.", "With the ions held, the mean permittivity is 9.26 in the static limit, for a long-wave index of 3.04 and a birefringence of 0.013. At 589 nm the mean refractive index is 2.59 (2.59 across c and 2.58 along c), with a birefringence of 0.016. That photon's energy lies above the direct gap, so the index there is the real part of a complex one, and can change fast with the wavelength. The mean index doesn't rise from 656 nm to 486, where it is 2.66 and 2.51, so it has no Abbe number.", "Sunlight (AM1.5G) offers 61.1 mA/cm² above the band gap of 0.68 eV, of which a film 500 nm thick on a mirror, with no reflection at its front, absorbs 50.9. With only the radiative loss of a perfect absorber with that gap, the film's efficiency would be 18.6%.", "The shift exceeds the gap that it corrects, so the strength of the absorption near the edge is uncertain. r²SCAN misplaces the f levels of La, so the transitions from or to them are unreliable.", "The remaining notes are on the crystal's structure and ground state.", "In r²SCAN, a gap as narrow as this crystal's is often half the real one, or less.", "Spin–orbit coupling takes the ground state's density of states at the Fermi level from 0.00 to 0.02 per eV per atom."], "on_the_method": {"known_error": "Our tests don't cover a spectrum that fails its checks."}}, "run_times": {"this_property": ["HSE06 single point with band energies, 2 runs (4 atoms, 196 k-points): 14 s (bands at 1 k-point) and 18 s (bands at 5 k-points) on 16 vCPUs.", "r²SCAN single point with independent-particle optics, 2 runs (4 atoms, 500 k-points): 12 s (1 k-point for the optics, 30 empty bands) and 11 min (41 empty bands, k·p interpolation between the k-points) on 4 vCPUs (Intel Xeon).", "Together these used 54 vCPU-minutes."]}}